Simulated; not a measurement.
{"step": "CF3C(O)2CHC(CF3)O* → CF2C(O)CHC(CF3)(O)O* + F*", "face": "Cu(111)", "about": "Part of a network of reactions for the thermal atomic layer deposition of Cu on itself. The slab was cut from the crystal at rev-vdW-DF2's lattice (a = 3.608 Å), and is 6.2 Å thick, with its lowest 50% of atoms held. In rev-vdW-DF2's tests of this slab with Cl, CO and an adatom, a finer k-mesh than the energies' moved an energy of adsorption by up to 0.02 eV (1.4%), a wider cell (where the site was the same) by 0.03 eV (2.2%), and more held layers by 0.04 eV (3.0%), where the percentages are of those energies' mean size.", "method": "Plane-wave PAW DFT in our DFT code. rev-vdW-DF2 made the structures and vibrations, from starts that learned potentials proposed, and r²SCAN+rVV10, optB88-vdW and RPBE are single points on those structures. optB88-vdW is close kin to rev-vdW-DF2, so their agreement shows little, and RPBE has no dispersion, so it binds large fragments too weakly. A star marks what is adsorbed. Each fragment is alone in its cell on a clean face, where a film that grows is crowded and rough. Energies are electronic, with no zero-point energy unless they say so. The slab is Cu100, with its lowest 50 atoms held, in a cell of 1.41 nm² by 25 Å, with a dipole correction. Its k-mesh is 2×2 shifted for structures and 3×3 shifted for energies, which are extrapolated from a Gaussian smearing of 0.2 eV. Each energy had a search for lower electronic states. rev-vdW-DF2's also tested for a magnet, and the other methods have spin only where it found one. Wavenumbers are with the slab held still, so by the reduced mass the stretch of a bond to one of its atoms is too low, by up to about half where that atom is much the lighter. Reactants and products are each at their lowest found, and apart, from runs that aren't among those timed here. Atoms count as bonded within 1.22 times the sum of their covalent radii plus 0.1 Å, and hollows of different stacking aren't told apart.", "search": "The learned potential PET-MAD began 18 scans and 40 guesses with the bonds half made, and refined the lowest, which it also tried at 24 other places. Another learned potential climbed from 32 copies of the lowest tops. DFT tried 3 of the lowest paths, and a lower one may exist. Moves between sites and conformers are taken to be faster than the step. One calculator jumped between all these structures, which is the likely cause of any warning on its trajectory's energy.", "known_errors": ["Against 15 barriers of small molecules on Ru, Rh, Ir and NiAl, derived from measurements (three are those of functionals that match molecular beams, one of them RPBE), the mean absolute error was 0.41 eV (46% of the mean size) in rev-vdW-DF2, 0.50 (55%) in r²SCAN+rVV10, 0.35 (39%) in optB88-vdW and 0.16 (18%) in RPBE. On average rev-vdW-DF2 put the 7 from the gas 0.56 eV (77%) too low, the 5 splittings on the surface 0.29 eV (31%) too low and the 3 recombinations 0.28 eV (22%) too high. In rev-vdW-DF2, 29 differences between them of over 0.2 eV (0.87 on average) were 58% off, and 86% had the right sign. So rev-vdW-DF2 missed our pass mark (0.2 eV and 25%, with differences under 50% off and 85% right in sign). RPBE met it. Trends between faces are barely tested. No measured case had a halogen, a precursor or a large ligand, or was on Mo or a silicide.", "A random 162 steps were searched again on PET-MAD alone, about three times as hard and from another seed. In rev-vdW-DF2 its top was over 0.1 eV lower (about 14% of a typical barrier) in 24, and that much higher in 11. Only 10 of the lower ones were converged saddles that lead to the products, and those were at most 0.5 eV lower.", "As a test of the program alone, VASP made r²SCAN+rVV10 single points on the same structures for 1099 steps of smaller fragments without spin. Its barriers differed from our DFT code's by a mean 0.004 eV (0.6% of their mean size), and by at most 0.03."], "outcome": "The top is a saddle that was converged on DFT's forces, with a negative curvature along its mode. DFT relaxations from its two sides gave the structures before and after it. Those could stop at 0.05 eV/Å, so either may be a shelf and no true minimum.", "top_above_the_reactants_eV": {"rev-vdW-DF2": 1.04, "r²SCAN+rVV10": 1.08, "optB88-vdW": 0.99, "RPBE": 1.15, "range": "0.16 eV, 15% of their mean size (0.09 eV without RPBE)"}, "reaction_energy_eV": {"rev-vdW-DF2": 0.62, "r²SCAN+rVV10": 0.42, "optB88-vdW": 0.64, "RPBE": 0.94, "range": "0.52 eV, 79% of their mean size (0.22 eV without RPBE)", "signs": "agree"}, "rates": {"about": "By transition-state theory, at kT/h over the highest in free energy of the top and the two sides, with no tunnelling, diffusion or count of equivalent paths. Where two fragments meet, a constant is per site, and is to be multiplied by both coverages. The adsorbate's atoms vibrate harmonically on a rigid slab, with imaginary modes and those under 50 cm⁻¹ raised to that, which understates the entropy of what is loosely bound.", "°C": [200, 300, 400], "forward": {"rev-vdW-DF2_zero_point_change_to_the_top_eV": -0.07, "rev-vdW-DF2_prefactor_over_the_top_at_300_°C_per_s": "8.4e+12", "log10_rate_constant_per_s": {"rev-vdW-DF2": [2.5, 4.4, 5.7], "r²SCAN+rVV10": [2.1, 4.0, 5.4], "optB88-vdW": [3.1, 4.9, 6.1], "RPBE": [1.4, 3.5, 4.9], "range": [1.7, 1.4, 1.2], "range_without_RPBE": [1.0, 0.9, 0.7]}}, "backward": {"rev-vdW-DF2_zero_point_change_to_the_top_eV": 0.02, "rev-vdW-DF2_prefactor_over_the_top_at_300_°C_per_s": "9.3e+12", "log10_rate_constant_per_s": {"rev-vdW-DF2": [8.2, 9.0, 9.6], "r²SCAN+rVV10": [5.6, 6.9, 7.8], "optB88-vdW": [9.0, 9.7, 10.2], "RPBE": [10.5, 10.9, 11.2], "range": [4.9, 4.0, 3.4], "range_without_RPBE": [3.4, 2.8, 2.4]}}}, "in_rev-vdW-DF2": {"apart": {"CF3C(O)2CHC(CF3)O*": "O to 3 Cu; O to 2 Cu (×2)", "F*": "F to 3 Cu", "CF2C(O)CHC(CF3)(O)O*": "O to 1 Cu; C to 1 Cu (×2); O to 2 Cu (×2)"}, "along_the_path": {"before": {"eV_against_the_top_on_the_structures_mesh": -1.02, "parting_C12–F14_Å": 1.37, "bonded": "O to 3 Cu; O to 2 Cu (×2)"}, "top": {"eV_against_the_top_on_the_structures_mesh": 0.0, "parting_C12–F14_Å": 2.25, "bonded": "O to 2 Cu (×3); F to 2 Cu"}, "after": {"eV_against_the_top_on_the_structures_mesh": 0.0, "parting_C12–F14_Å": 2.55, "bonded": "O to 2 Cu (×3); F to 2 Cu"}}, "at_the_top": {"bonds_to_the_slab_Å": {"O1–Cu(s)": [2.01, 2.16], "O6–Cu(s)": [1.97, 2.17], "O7–Cu(s)": [2.0, 2.06], "F14–Cu(s)": [2.09, 2.12]}, "own_bonds_Å": {"O1–C2": 1.33, "C2–C3": 1.38, "C3–C5": 1.5, "C5–O6": 1.38, "C5–O7": 1.43, "C5–C8": 1.56, "C8–F9": 1.36, "C8–F10": 1.35, "C8–F11": 1.35, "C2–C12": 1.42, "C12–F13": 1.3, "C12–F15": 1.3}, "bader_charge_e": -2.03, "bader_charges_e": {"O1": -1.13, "C2": 0.73, "C3": -0.0, "C5": 1.07, "O6": -1.07, "O7": -1.0, "C8": 1.74, "F9": -0.63, "F10": -0.65, "F11": -0.63, "C12": 1.37, "F13": -0.62, "F14": -0.69, "F15": -0.62}, "work_function_eV": {"clean": 5.04, "with_it": 4.96}, "d_band_centre_of_the_bonded_atoms_when_clean_eV": -2.45, "largest_move_of_a_slab_atom_Å": 0.23, "wavenumbers_cm-1": "90i 41 47 53 60 94 101 111 137 163 174 196 212 234 265 289 295 346 350 353 433 439 478 518 521 570 607 621 630 700 772 793 860 882 990 1047 1099 1106 1151 1215 1323 1332 1405 1511 3117", "structure_Å": "O1 0.00 0.00 1.64; C2 0.52 -0.66 2.67; C3 1.82 -0.62 3.13; H4 2.08 -1.23 4.00; C5 2.96 0.04 2.40; O6 2.64 1.18 1.70; O7 3.42 -1.03 1.57; C8 4.09 0.39 3.42; F9 4.48 -0.71 4.12; F10 5.18 0.89 2.81; F11 3.66 1.31 4.31; C12 -0.37 -1.56 3.32; F13 -1.66 -1.48 3.17; F14 -0.26 -3.11 1.69; F15 -0.04 -2.34 4.31; Cu(s) -0.31 -1.01 -0.06; Cu(s) 1.06 1.24 0.22; Cu(s) 3.63 1.30 0.00; Cu(s) 2.29 -1.12 -0.08; Cu(s) 4.86 -0.99 0.10; Cu(s) -1.60 -3.24 0.06; Cu(s) 1.01 -3.29 0.03"}}, "notes": ["Whatever has over nine atoms other than H is in a wider cell than the rest. Each energy is taken against its own cell's clean slab."], "run_times": ["a search for a fragment's poses with the learned potential PET-MAD (115 atoms): 1,113 s on 16 vCPUs (AMD EPYC).", "a search for a step's saddles with the learned potential PET-MAD (115 atoms): 1,571 s on 16 vCPUs (Intel Xeon).", "rev-vdW-DF2 search for a saddle and its ends in our DFT code, with the learned potential PET-MAD choosing the steps, 2 runs (115 atoms): 513 to 2,352 s each on 16 vCPUs (AMD EPYC, Intel Xeon).", "rev-vdW-DF2 relaxation of a slab in our DFT code (100 atoms): 52 s on 16 vCPUs (AMD EPYC).", "rev-vdW-DF2 single point on a slab in our DFT code, with a search for lower electronic states, 3 runs (100 to 115 atoms): 39 to 1,476 s each on 16 vCPUs (AMD EPYC, Intel Xeon).", "r²SCAN+rVV10 single point on a slab in our DFT code, with a search for lower electronic states, 2 runs (100 to 115 atoms): 264 to 459 s each on 16 vCPUs (AMD EPYC, Intel Xeon).", "optB88-vdW single point on a slab in our DFT code, with a search for lower electronic states, 2 runs (100 to 115 atoms): 93 to 194 s each on 16 vCPUs (AMD EPYC, Intel Xeon).", "RPBE single point on a slab in our DFT code, with a search for lower electronic states, 2 runs (100 to 115 atoms): 118 to 306 s each on 16 vCPUs (Intel Xeon).", "searches for saddles and their ends with a learned potential, and not DFT (115 atoms): 34 s on one shared H100.", "rev-vdW-DF2 force constants of an adsorbate by finite differences in our DFT code, 3 runs (115 atoms): 893 to 4,124 s each on 16 vCPUs (AMD EPYC, Intel Xeon)."]}